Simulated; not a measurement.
{"formula": "NbRhGa", "space_group": "P-6m2", "property": "orbital make-up of the electronic states", "method": {"name": "r²SCAN, with Löwdin's projections of the states", "program": "our DFT code", "known_error": "In our tests on 61 crystals, our DFT code and VASP agreed within 0.05 eV on a centre and 1 point on a share nine times in ten, but another choice of orbitals often changes a share by 10 to 60% of itself, and typically moves a centre by 0.1 eV, or by 0.3 for an early metal's d and 0.7 for a metal's p."}, "notes": ["Our DFT code projects the states on free atoms' orbitals, made orthogonal by Löwdin's method, and our own script averages over energy, so counts and shares are approximate.", "A shell's centre is the mean energy of the middle 80% of its filled states, over all its element's atoms, and its marks are the means around their 10% and 90% points. Its count includes its share of the bonds, so a formally empty shell has one too.", "Energies are from the Fermi level, and states are counted down to −12 eV, or −17 for Nb 4d, Ga 4s and Ga 4p. A shell may have gaps between its marks, so its centre is a mean and needn't be a level. Weight in a distant band can pull a mark far out, and the centre too.", "Densities of states are of both spins, and are converged to about 5%, except beside narrow peaks and in dips. Those at the Fermi level are averaged over about 0.1 eV, so beside a steep edge they take in its tail.", "The rest of the states lies in shells that aren't named, such as most elements' outer s, or in no orbital, as between the atoms. Most metals' empty p shells aren't projected on, so their neighbours' counts and shares take in part of that weight."], "caution": "The crystal's structure or ground state is in some doubt; see the notes after the results.", "values": {"filled_shells": {"Nb 4d": {"electrons_per_atom": 4.2, "centre_eV": -2.37, "lower_mark_eV": -5.5, "upper_mark_eV": -0.5}, "Rh 4d": {"electrons_per_atom": 8.2, "centre_eV": -2.89, "lower_mark_eV": -4.6, "upper_mark_eV": -1.2}, "Ga 4s": {"electrons_per_atom": 1.1, "centre_eV": -7.06, "lower_mark_eV": -9.0, "upper_mark_eV": -2.0}, "Ga 4p": {"electrons_per_atom": 2.3, "centre_eV": -3.24, "lower_mark_eV": -6.5, "upper_mark_eV": -0.7}}, "states_at_the_fermi_level_per_eV_per_atom": 0.41, "mean_states_per_eV_per_atom_in_ranges_from_the_fermi_level": {"−1.5 to 0 eV": 0.83, "−0.3 to 0 eV": 0.5, "0 to 0.3 eV": 0.41, "0 to 1.5 eV": 0.58}, "shares_at_the_fermi_level_percent": {"Nb 4d": 54, "Rh 4d": 25, "Ga 4p": 16, "Ga 4s": 1, "the rest": 4}, "states_at_the_fermi_level_per_eV_per_atom_of_its_element": {"Nb 4d": 0.66, "Rh 4d": 0.31, "Ga 4s": 0.017, "Ga 4p": 0.19}}, "structure": {"cell": {"a": 4.323, "c": 2.829}, "sites": [["Nb", "1a", 0, 0, 0], ["Rh", "1d", "1/3", "2/3", 0.5], ["Ga", "1f", "2/3", "1/3", 0.5]], "relaxed_in": "r²SCAN", "starting_structure": "a calculated one from the Alexandria database"}, "ground_state": {"method": "r²SCAN", "program": "our DFT code", "energy_above_hull_meV_per_atom": 54, "magnetic_order": "none"}, "notes_on_the_results": {"notes": ["Within 1.5 eV of the Fermi level the density of states, per eV and atom and averaged over about 0.1 eV, is highest (1.32) at −1.45 eV. Within 1.5 eV of the Fermi level it is lowest (0.35) at +0.65 eV.", "The remaining notes are on the crystal's structure and ground state.", "The crystal lies 54 meV per atom above another structure of this formula, one from OQMD in space group P6_3/mmc."]}, "run_times": {"this_property": ["Our DFT code, r²SCAN single point with density of states (3 atoms, 1,300 k-points, 7,452-point k-mesh for the density of states): 19 s on 4 vCPUs (Intel Xeon)."]}}